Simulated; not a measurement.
{"property": "migration barrier of a dopant or an impurity", "host": "TaN", "host_structure": "WC-type", "guest": "Si", "defect": "Si on a site of Ta, paired with a vacancy of Ta", "definition": "The highest point of the lowest path that was found on which the guest can travel without end in at least one direction, counted from the defect's lowest form (a form is a relaxed local minimum). As for diffusion in equilibrium, the path needn't pass through that form, though a guest that starts there has to get out of it first. Only paths on which the vacancy stays within 4.2 Å of the guest's site count, so the path has any way that the vacancy needs round the guest as well as their exchange. At most one host atom may be on a site of another element, and it has to stay near the guest. It leaves out the energy to form the vacancy.", "method": "Plane-wave PAW DFT in our DFT code, on the host's r²SCAN lattice, with the supercell fixed and all atoms free. Forms were relaxed from many starts and joined by climbing-image elastic bands, in r²SCAN at 420 eV, in 96 sites with 2×2×2 k-points. In all it took 28 relaxations and 44 bands in r²SCAN. r²SCAN's barrier is from single points on the deciding structures, at 520 eV with 5×5×4 k-points. It has no spin polarisation. There is no zero-point, thermal, spin–orbit or added dispersion term.", "known_errors": "r²SCAN missed 10 measured activation energies of solutes in Cu and Al by 0.23 eV on average (at worst 0.56 too low). No other host was checked. The search can miss a lower form or path. A second one, with other random starts and twice the effort, moved 3 of 97 barriers by over 0.1 eV. VASP, on the same structures, came within 0.02 eV of 18 r²SCAN barriers of closed-shell defects in hosts with a gap, on average, and 0.11 at worst.", "migration_barrier_eV": {"r2SCAN": 3.85}, "r2SCAN_barrier_is_for_travel": "within the (0 0 1) plane", "directions": {"about": "These are r²SCAN's as relaxed, and those by extent count from form A. Directions and planes are in the conventional cell, and stand for their equivalents, which together may span more dimensions than one path does. All but the lowest had a lighter search, and so are upper bounds.", "r2SCAN_barriers_by_extent_of_travel_eV": {"within the (0 0 1) plane": 3.85, "in all three dimensions": 4.61}}, "path": {"about": "Structures and energies here are r²SCAN's as relaxed, before the final single points, and energies count from form A. A letter stands for all of a form's copies by symmetry, and a hop may be taken either way. Up to five of the lowest forms are listed, with those on the path. Other atoms than those named may lie well off their sites.", "forms": {"A": {"r2SCAN_energy_eV": 0.0, "is": "Si between the sites, which leaves two sites empty, 2.9 Å apart. Nearest to the guest are 3 N at 1.78 Å."}, "B": {"r2SCAN_energy_eV": 0.48, "is": "Si between the sites, which leaves two sites empty, 2.9 Å apart. Nearest to the guest are 2 N at 1.72 to 1.73 Å."}, "C": {"r2SCAN_energy_eV": 0.86, "is": "Si 0.5 Å from a site of Ta, with a site of Ta empty 2.9 Å from its own. Nearest to the guest are 2 N at 1.94 Å."}, "D": {"r2SCAN_energy_eV": 1.36, "is": "Si 0.3 Å from a site of Ta, with a site of Ta empty 4.1 Å from its own. Nearest to the guest are 2 N at 1.90 to 2.00 Å."}, "E": {"r2SCAN_energy_eV": 1.37, "is": "Si 0.4 Å from a site of Ta, with a site of Ta empty 4.1 Å from its own. Nearest to the guest are 3 N at 1.87 to 2.15 Å."}, "F": {"r2SCAN_energy_eV": 1.99, "is": "Si 0.7 Å from a site of Ta, with a site of Ta empty 2.9 Å from its own. Nearest to the guest are 2 N at 1.82 Å."}}, "hops": [{"hop": 1, "between": ["C", "B"], "largest_moves": "Si by 1.9 Å", "r2SCAN_energies_along_it_eV": [0.86, 0.92, 1.06, 0.88, 0.7, 0.55, 0.48]}, {"hop": 2, "between": ["C", "F"], "largest_moves": "Ta by 1.6 Å", "r2SCAN_energies_along_it_eV": [0.86, 0.99, 1.9, 2.28, 2.16, 1.99]}, {"hop": 3, "between": ["C", "C"], "largest_moves": "Ta by 2.7 Å and Si by 0.8 Å", "r2SCAN_energies_along_it_eV": [0.86, 0.99, 2.16, 3.39, 3.85, 3.37, 2.12, 0.98, 0.83], "is_the_highest": true}], "a_sequence_of_hops_that_repeats": [1, 2, 2, 3, 1], "at_the_highest_saddle": "Nearest to the guest are 2 N at 1.95 to 1.96 Å and 3 N at 2.38 to 2.44 Å.", "r2SCAN_top_of_the_lowest_path_found_that_passes_through_A_as_relaxed_eV": 4.65}, "r2SCAN_as_relaxed_by_sites_in_the_supercell_eV": {"96": 3.85}, "structures": {"about": "The cells are the host's r²SCAN ones. The atoms are those within 4.5 Å of the guest, in Å from it, as r²SCAN relaxed them. The saddle needn't lie beside the lowest form.", "space_group": "P-6m2 (187)", "conventional_cell_ang": [[2.936, 0.0, 0.0], [-1.468, 2.543, 0.0], [0.0, 0.0, 2.885]], "supercell_ang": [[0.0, -10.171, 0.0], [-8.808, 5.085, 0.0], [0.0, 0.0, -11.538]], "lowest_form": ["Si 0.00 0.00 0.00", "N -1.48 -0.86 -0.48", "N 1.49 -0.86 -0.47", "N 0.00 1.71 -0.47", "Ta -1.46 -2.50 1.02", "Ta -2.90 -0.01 1.02", "Ta 1.46 -2.50 1.02", "Ta -1.44 2.51 1.02", "Ta 2.90 -0.01 1.02", "Ta 1.44 2.51 1.02", "N -1.54 -0.89 2.53", "N 1.54 -0.89 2.53", "N 0.00 1.78 2.53", "N 0.00 -3.36 -0.45", "N -2.91 1.68 -0.45", "N 2.91 1.68 -0.45", "Ta -1.48 -2.51 -1.90", "Ta -2.92 -0.02 -1.90", "Ta 1.48 -2.52 -1.89", "Ta -1.44 2.54 -1.89", "Ta 2.92 -0.03 -1.89", "Ta 1.44 2.54 -1.89", "N -1.55 -0.89 -3.37", "N 1.55 -0.89 -3.37", "N 0.00 1.79 -3.37", "Ta 0.00 0.00 3.84", "N 0.00 -3.38 2.45", "N -2.93 1.69 2.45", "N 2.93 1.69 2.44", "N -2.93 -3.38 -0.44", "N -4.39 -0.84 -0.44", "N 4.39 -0.84 -0.44", "N 2.93 -3.38 -0.44", "N 1.47 4.23 -0.44", "N -1.46 4.23 -0.44"], "highest_saddle": ["Si 0.00 0.00 0.00", "N -1.16 -1.00 -1.21", "N 0.29 1.51 -1.21", "N -1.22 -1.04 1.75", "N 0.29 1.59 1.75", "N 1.69 -0.97 -1.46", "Ta -2.63 -0.17 0.26", "Ta -1.16 2.37 0.26", "Ta 0.27 -0.15 -2.70", "N 1.69 -0.97 1.96", "Ta 2.46 -1.41 0.26", "Ta -1.15 -2.71 0.27", "Ta 1.78 2.35 0.27", "Ta 0.26 -0.15 3.14", "N -2.63 1.52 -1.19", "N -2.63 1.52 1.70", "Ta -2.66 -0.16 -2.64", "Ta -1.19 2.39 -2.64", "N 0.18 -3.59 -1.24", "N 3.20 1.64 -1.24", "Ta -1.20 -2.71 -2.63", "Ta 1.75 2.40 -2.63", "N 0.18 -3.59 1.75", "N 3.20 1.65 1.75", "Ta -2.66 -0.16 3.14", "Ta -1.19 2.39 3.14", "Ta 1.73 -2.72 -2.59", "Ta 3.22 -0.14 -2.59", "Ta -1.21 -2.71 3.14", "Ta 1.74 2.41 3.14", "N -1.21 -1.01 -4.09", "N 0.27 1.55 -4.09", "N -4.12 -1.00 -1.17", "N -1.19 4.07 -1.17", "Ta 1.73 -2.71 3.09", "Ta 3.22 -0.14 3.09"]}, "warnings_in_any_run_including_those_set_aside": {"cutoff_below_recommended": "The cutoff of 420 eV is below the recommended 500 eV.", "neb_electronic_states": "The barrier may be based on energies from two different electronic states.", "neb_end_point": "The last end point has a residual force of 0.11 eV/Å, so the barrier from this end point is underestimated."}, "run_times": ["a stretch of the search, which is many r²SCAN relaxations and elastic bands, in our DFT code, 4 runs (95 atoms): 658 to 6,786 s each on 16 vCPUs (AMD EPYC).", "r²SCAN single point, at the higher cutoff and on the finer mesh, in our DFT code, 3 runs (95 atoms): 285 to 302 s each on 16 vCPUs (AMD EPYC)."]}